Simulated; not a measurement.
{"formula": "YBi(PO4)2", "space_group": "I-4m2", "property": "electric field gradients and quadrupole couplings", "method": {"name": "r²SCAN", "program": "dft", "known_error": "In our tests on 74 crystals, 83 quadrupole couplings of various elements lay typically 10% from the measured ones, and within 25% four times in five, though small ones can be far off."}, "notes": ["The gradients are for atoms at rest. Vzz is the tensor's principal value of largest size. A coupling is the size of eQVzz/h, for the isotope's tabulated quadrupole moment Q (Stone, IAEA, INDC(NDS)-0833, 2021, and for Bi arXiv:2503.19488). A site's number counts its element's sites in the structure's order. The gradients are calculated with harder PAW data than usual, which can change the gradients at elements other than Bi by about a tenth.", "Spin–orbit coupling is left out, which can move the gradients at and beside Bi. In our tests it moved some heavy elements' by next to nothing, and Bi's in Bi₂Se₃ by over half.", "The remaining notes are on the crystal's structure and ground state.", "With spin–orbit coupling a gap in r²SCAN is usually too narrow, so it needn't be nearer the real one than the gap without."], "values": {"sites": {"Y": {"Vzz_1e21_V_per_m2": -5.05, "asymmetry": 0.0}, "Bi": {"Vzz_1e21_V_per_m2": -12.2, "asymmetry": 0.0, "Vzz_axis": "along c", "isotope": "209Bi", "quadrupole_coupling_size_MHz": 125, "highest_NQR_line_MHz": 20.8}, "P1": {"Vzz_1e21_V_per_m2": -1.65, "asymmetry": 0.0}, "P2": {"Vzz_1e21_V_per_m2": -0.65, "asymmetry": 0.0}, "O1": {"Vzz_1e21_V_per_m2": 9.45, "asymmetry": 0.2, "isotope": "17O", "quadrupole_coupling_size_MHz": 5.85, "highest_NQR_line_MHz": 1.74}, "O2": {"Vzz_1e21_V_per_m2": 8.93, "asymmetry": 0.35, "isotope": "17O", "quadrupole_coupling_size_MHz": 5.53, "highest_NQR_line_MHz": 1.62}}}, "structure": {"cell": {"a": 7.015, "c": 6.11}, "sites": [["Y", "2a", 0, 0, 0], ["Bi", "2c", 0, 0.5, 0.25], ["P", "2b", 0, 0, 0.5], ["P", "2d", 0, 0.5, 0.75], ["O", "8i", 0.1696, 0, 0.6606], ["O", "8i", 0.3247, 0, 0.0966]], "relaxed_in": "r²SCAN", "starting_structure": "a calculated one, made by putting other elements into a structure from the Materials Project or the Crystallography Open Database and relaxing it with the learned potential PET-OMat"}, "ground_state": {"method": "r²SCAN", "program": "dft", "energy_above_hull_meV_per_atom": 22, "magnetic_order": "none"}, "notes_on_the_results": {"notes": ["By Löwdin's projections, Bi's p orbital along the axis of Vzz holds 0.47 electrons, and the two across it 0.45 each on average. These counts move charge from anions to cations, so they compare only between sites with like neighbours, and to about 0.03 electron. In our tests an imbalance of under 0.2 electron followed the gradient poorly.", "The remaining notes are on the crystal's structure and ground state.", "Without spin–orbit coupling, a wide gap in r²SCAN of an oxide of Bi is typically within about 10% of the measured edge of absorption."]}, "run_times": {"this_property": ["r²SCAN single point with electric field gradients (12 atoms, 256 k-points, 800 eV cutoff): 21 s on 4 vCPUs (AMD EPYC).", "r²SCAN single point (12 atoms, 256 k-points): 14 s on 4 vCPUs (AMD EPYC).", "Together these used 2.3 vCPU-minutes."]}}